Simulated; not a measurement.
{"formula": "LaPt2Ga2", "space_group": "P4/nmm", "property": "Bader charges", "method": {"name": "r²SCAN, with Bader's analysis of the density", "program": "our DFT code", "known_error": "In our tests on over 100 crystals, our DFT code's and VASP's mean charges of an element differed by 0.01 e in the median, and by about 0.3 e at most, in perchlorates, where our DFT code's match a calculation with all the electrons."}, "notes": ["Sites are numbered by element in the order of the structure's list, and are given only where an element's atoms differ by 0.05 e or more.", "A Bader charge is not an oxidation state: in a salt it's usually smaller, and in an alloy it also counts how the atoms share the space.", "Our own script averages the atoms' charges, and gives any maximum of the density on a bond between two like atoms of a non-metal or metalloid to those atoms.", "Electrons between the atoms, as in an electride, count as an atom's unless the density has a maximum there.", "The values leave out spin–orbit coupling."], "values": {"mean_charges_e": {"La": 1.68, "Pt": -1.28, "Ga": 0.44}, "charges_of_unlike_sites_e": {"Pt1": -1.03, "Pt2": -1.53, "Ga1": 0.4, "Ga2": 0.48}, "mean_basin_volumes_Å3": {"La": 21.1, "Pt": 24.2, "Ga": 14.0}}, "structure": {"origin_choice": 2, "cell": {"a": 4.373, "c": 10.218}, "sites": [["La", "2c", 0.25, 0.25, 0.253], ["Pt", "2a", 0.75, 0.25, 0], ["Pt", "2c", 0.25, 0.25, 0.63], ["Ga", "2b", 0.75, 0.25, 0.5], ["Ga", "2c", 0.25, 0.25, 0.8735]], "relaxed_in": "r²SCAN", "starting_structure": "a calculated one from the Alexandria database"}, "ground_state": {"method": "r²SCAN", "program": "our DFT code", "energy_above_hull_meV_per_atom": 0, "magnetic_order": "none"}, "run_times": {"this_property": ["Our DFT code, r²SCAN single point with Bader charges (10 atoms, 432 k-points): 34 s on 4 vCPUs (AMD EPYC)."]}}